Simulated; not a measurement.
{"formula": "FeTe2", "space_group": "Pnnm", "property": "Seebeck coefficient against doping and temperature", "of": {"carriers": "holes"}, "method": {"name": "Boltzmann equation at a constant relaxation time, on HSE06's bands with spin–orbit coupling", "program": "The DFT code and BoltzTraP2 26.3.1", "known_error": "In our tests on 16 doped crystals with gaps under 1 eV in r²SCAN, it missed 66 measured coefficients by 20 μV/K in the median, and nine in ten by under 70. Our tests had bands that were fitted to HSE06's levels at fewer k-points."}, "notes": ["Each mass is that of one parabolic band with as many holes and the same conductivity or Seebeck coefficient. Those are of the holes alone, and count the undoped crystal's own among them.", "The values without an axis are for grains of all orientations side by side.", "While one sign of carrier conducts, the coefficient depends on how the relaxation time changes with energy, and not on its length. The second set of values has scattering in proportion to the density of states, which in doped crystals missed measurements by more, nearly always falling short, and sometimes had the wrong sign.", "The highest power factor is sought among the dopings of 10¹⁷ to 10²¹ per cm³ that give the coefficient the carriers' own sign, and leave the Fermi level within 0.5 eV of the gap.", "Doping only moves the Fermi level in the static crystal's bands, which is crude at 10²¹ per cm³. Phonon drag and polarons are left out, and whether the crystal can be so doped or so heated isn't calculated."], "caution": "Some of these results are doubtful; see the notes after them.", "structure": {"cell": {"a": 5.246, "b": 6.246, "c": 3.88}, "sites": [["Fe", "2a", 0, 0, 0], ["Te", "4g", 0.2241, 0.363, 0]], "relaxed_in": "r²SCAN", "starting_structure": "a calculated one from the Materials Project"}, "values": {"net_doping_per_cm3": [1e+18, 1e+19, 1e+20, 1e+21], "seebeck_coefficient_microvolt_per_K": {"300 K": [421, 230, 80, 18], "600 K": [516, 321, 145, 40], "900 K": [551, 378, 192, 62]}, "seebeck_coefficient_with_scattering_by_density_of_states_microvolt_per_K": {"300 K": [370, 182, 44, 3], "600 K": [458, 263, 91, 7], "900 K": [505, 313, 129, 13]}, "seebeck_coefficient_by_axis_microvolt_per_K": {"a": {"300 K": [419, 227, 77, -10], "600 K": [511, 315, 137, 11], "900 K": [528, 365, 178, 38]}, "b": {"300 K": [424, 233, 84, 28], "600 K": [523, 327, 152, 52], "900 K": [554, 388, 204, 74]}, "c": {"300 K": [421, 230, 80, 22], "600 K": [516, 321, 145, 42], "900 K": [559, 378, 193, 62]}}, "conductivity_over_relaxation_time_1e18_per_ohm_m_s": {"300 K": [0.083, 0.82, 7.3, 44], "600 K": [0.075, 0.74, 6.9, 43], "900 K": [0.072, 0.67, 6.3, 41]}, "conductivity_over_relaxation_time_by_axis_1e18_per_ohm_m_s": {"a": {"300 K": [0.058, 0.57, 5.0, 20], "600 K": [0.051, 0.5, 4.5, 19], "900 K": [0.047, 0.44, 4.0, 19]}, "b": {"300 K": [0.05, 0.49, 4.6, 35], "600 K": [0.047, 0.47, 4.4, 34], "900 K": [0.047, 0.44, 4.2, 33]}, "c": {"300 K": [0.14, 1.4, 12, 77], "600 K": [0.13, 1.3, 12, 74], "900 K": [0.12, 1.1, 11, 71]}}, "undoped_seebeck_coefficient_microvolt_per_K": {"600 K": 519, "900 K": 373}, "undoped_seebeck_coefficient_with_scattering_by_density_of_states_microvolt_per_K": {"600 K": 904, "900 K": 610}, "undoped_seebeck_coefficient_by_axis_microvolt_per_K": {"a": {"600 K": 408, "900 K": 224}, "b": {"600 K": 333, "900 K": 280}, "c": {"600 K": 652, "900 K": 482}}, "undoped_conductivity_over_relaxation_time_1e18_per_ohm_m_s": {"600 K": 0.00028, "900 K": 0.019}, "undoped_conductivity_over_relaxation_time_by_axis_1e18_per_ohm_m_s": {"a": {"600 K": 0.0002, "900 K": 0.014}, "b": {"600 K": 0.0002, "900 K": 0.014}, "c": {"600 K": 0.00045, "900 K": 0.03}}, "undoped_carriers_of_each_sign_per_cm3": {"600 K": 2900000000000000.0, "900 K": 2.3e+17}, "fermi_level_below_the_valence_band_top_eV": {"300 K": [-0.06, 0.01, 0.12, 0.44], "600 K": [-0.18, -0.06, 0.1, 0.44], "900 K": [-0.32, -0.15, 0.06, 0.42]}, "conductivity_mass_in_electron_masses": {"300 K": [0.34, 0.34, 0.38, 0.64], "600 K": [0.38, 0.38, 0.41, 0.66], "900 K": [0.42, 0.42, 0.45, 0.69]}, "seebeck_mass_in_electron_masses": {"300 K": [0.57, 0.57, 0.6, 0.61], "600 K": [0.6, 0.6, 0.62, 0.67], "900 K": [0.63, 0.63, 0.65, 0.7]}, "highest_power_factor_over_relaxation_time_1e10_W_per_m_K2_s": {"300 K": 5.3, "600 K": 14, "900 K": 25}, "doping_at_that_power_factor_per_cm3": {"300 K": 4e+19, "600 K": 1e+20, "900 K": 2e+20}, "seebeck_coefficient_at_that_power_factor_microvolt_per_K": {"300 K": 138, "600 K": 135, "900 K": 145}, "gap_of_these_bands_eV": 1.09}, "ground_state": {"method": "r²SCAN", "program": "dft", "energy_above_hull_meV_per_atom": 25, "magnetic_order": "none"}, "notes_on_the_results": {"notes": ["HSE06's levels were calculated at every k-point. A rough fit to them, from r²SCAN's bands, served only to choose the first of those k-points.", "The bands have a gap of 1.09 eV, against a gap of 0.40 eV in r²SCAN with spin–orbit coupling.", "Within 0.3 eV of their top, the valence bands have maxima at a point near k = (0.31, 0, 0) (2 valleys). Here k is in the reciprocal axes of the conventional cell. Valleys with a barrier of under 15 meV between them count as one. Where two bands cross, the interpolation can make the crossing look like a valley.", "The sums count the calculated bands' states within 1.2 eV of the band edges, with BoltzTraP2's limit on the Fermi function's argument (fd._FD_XMAX) set to 60. For the second set, our script finds the mean squared velocity at each energy in bins of 0.005 meV, on up to eight randomly shifted k-meshes.", "BoltzTraP2 interpolated the bands from 474 k-points that symmetry leaves distinct, and misses further points near the edges by about 5 meV. As a check, the sums were repeated with those further points in the interpolation, with other random shifts. That changes the given tables of Seebeck coefficients and conductivities by 2% or less, with a coefficient's size taken as at least 86 μV/K and at most 500.", "The undoped crystal's own electrons and holes change the coefficient by 10 μV/K or more up to 10¹⁸ per cm³ at 900 K, and the second set's often at heavier doping and lower temperature too. Those values hang on the gap, and on giving electrons and holes the same relaxation time.", "The undoped values hang on the gap, and the coefficient above all on the assumption that electrons and holes have the same relaxation time. At 600 K they hold only for a perfect crystal, since a real one's defects can outnumber so few carriers. At 300 K so few carriers cross the gap that they aren't given.", "The remaining notes are on the crystal's structure and ground state.", "In r²SCAN, a gap as narrow as this crystal's is often half the real one, or less."]}, "run_times": {"this_property": ["r²SCAN+SOC single point with band energies, 8 runs (6 atoms, 144 k-points): from 12 s (bands at 60 k-points) to 29 s (bands at 118 k-points) on 16 vCPUs (AMD EPYC), summing to 2.5 min.", "r²SCAN+SOC single point with band energies (6 atoms, 144 k-points, bands at 14 k-points): 2.0 min on 4 vCPUs (Intel Xeon).", "Gaussian-process model of a hybrid's correction to the bands, 5 runs: 1 to 3 s each on 4 vCPUs (AMD EPYC), summing to 10 s.", "HSE06+SOC single point with band energies, 11 runs (6 atoms, 32 k-points, light settings): from 74 s (bands at 17 k-points) to 9.7 min (bands at 168 k-points) on 16 vCPUs, summing to 49 min.", "BoltzTraP2, band interpolation and Boltzmann transport, 2 runs (6 atoms, 7 bands): 36 s (514 irreducible k-points) and 40 s (474 irreducible k-points) on 4 vCPUs (Intel Xeon).", "BoltzTraP2, band interpolation and search for valleys (6 atoms, 7 bands, 474 irreducible k-points): 17 s on 4 vCPUs (Intel Xeon).", "Together these used 14 vCPU-hours."]}}